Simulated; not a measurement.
{"property": "capture of carriers at a defect's level", "host": "zinc-blende GaSb", "formula": "GaSb", "space_group": "F-43m", "defect": "Ga on a site of Sb", "symbol": "Ga_Sb", "level": "(-1/-2)", "series": ["Capture at the levels of Ga_Sb in zinc-blende GaSb", "Capture at the (-1/-2) level of Ga_Sb in zinc-blende GaSb, alone and with a neighbouring defect", "Capture at the (-1/-2) level of defects on a site of Sb in zinc-blende GaSb", "Capture at the (-1/-2) level of Ga on an anion's site, in several hosts"], "method": "Every value is calculated by DFT, and not measured, in our plane-wave PAW DFT code. Each is under its method's name: the screened hybrid HSE06; DD-r²SCAN, which is r²SCAN with a share of 1/ε∞ = 0.072 of unscreened exact exchange; the middle-range hybrid HISS; or plain r²SCAN, whose gap is too narrow. The cell has 216 sites, on r²SCAN's lattice, with one mean-value k-point and smooth cutoffs centred on 300 eV (HSE06 and HISS) and 360 eV (DD-r²SCAN and r²SCAN). The defect's runs and the band edges take large frozen cores for Sb. Each charge's start came from a search of many sites, shapes and spins in r²SCAN and HSE06, on an earlier build. HSE06 relaxed those starts. To find two states that a downhill path joins, one charge's structure is then given the other charge and relaxed. Each method relaxed both states at those spins, and followed each along the line through the minima, with closed shells kept unpolarised. Lower electronic states were searched for at both minima's structures, and not at the other points. The points take a looser SCF tolerance than the default, which moved a test's energy by under 0.2 meV. Where the carrier leaves its orbital on the defect, the difference of the two curves is extended as a straight line. Levels have Kumagai and Oba's correction (Phys. Rev. B 89, 195205), and count from that method's own band edges. The ions beyond the cell are added, as a second vibration that a point charge displaces, to the relaxation energies, Huang–Rhys factors, light, barriers and cross-sections. Cross-sections follow Alkauskas, Yan and Van de Walle (Phys. Rev. B 90, 075202), on each method's anharmonic curves. All take HSE06's electron–phonon coupling with the bands within 26 meV of the edge, uncorrected for the cell's charge, and a point charge's Sommerfeld factor at HSE06's harmonic mean mass. That analysis is by our own code. There is no spin–orbit coupling, dispersion term, vibrational entropy or narrowing of the gap by vibrations.", "lab_check": {"result": "This kind missed most of the marks that were set before it was compared with measurements. Only its levels passed. The figures are HSE06's, mostly for Si, Ge and GaN, and no gate oxide or silicon nitride was checked.", "levels": "Passed in HSE06 and DD-r²SCAN, and missed in the other two. 55 of 57 were found, and missed by 0.13 eV on average (10% of the gap), and by up to 0.67. DD-r²SCAN's missed by 0.13, HISS's by 0.18 and r²SCAN's by 0.28. Differences within a host missed by 0.14 eV, which is 90% of their mean size, though those over 0.2 eV had the right sign in 93% of pairs. The only three in oxides (Ga₂O₃ and ZnO) were all about 0.4 eV too shallow (34 to 71% of their depth). HSE06's gaps of GaN and AlN are 8% too narrow, and the other hybrids' 5 to 16% too wide. Oxides' gaps may be further off.", "relaxation_energies": "Missed. 20 were too large by 0.17 eV on average (53% of the measured mean), as an offset and not a factor, and the other hybrids' were larger still. In GaN about 0.07 eV of that comes from how the measured ones are defined. Changes within a host were good to 28%, and those over 0.1 eV had the right sign in 96% of pairs. Ten phonon energies were 37% too low, largely as they leave out the ions beyond the cell.", "light": "Missed. All 16 energies were too low, by 0.45 eV on average (17%; DD-r²SCAN's missed by 12% and HISS's by 11%) and by up to 1.3 in ZnO, though changes over 0.2 eV within a host all had the right sign. Ten widths in GaN were within 11% on average, but their order was unreliable.", "cross_sections": "Missed badly. 30 of 44 got a value. The 16 that release under three times their relaxation energy were off by a median factor of 10, and by up to 10⁵. The other 14 were off by a median factor of about 6,000, and by up to 10¹⁰ or more, nearly all too low, as were all 7 at attractive centres.", "barriers": "Missed. The cross-sections' own had a value for only 11, which missed by 0.02 eV on average, or as much as their size. Of the 16 classical barriers on the curves, 8 were under 0.1 eV, and the rest were 0.12 to 2.3 eV. So a high barrier or a small cross-section here doesn't show that the real capture is slow."}, "known_error": "A random sample, of 69 levels of 25 defects, was repeated in HSE06 in a cell about twice as large, at one k-point. In gaps over 2 eV the levels moved by 0.3% of the gap on average, the relaxation energies by 1.5% of their mean and the barriers by 5% of theirs. In narrower gaps those were 1.3%, 7% and 27%, the last mostly in a few cases. Cross-sections typically moved under twofold, but at worst by over 10⁵ (in Ge). By the later, fuller set of those repeats, about one in nine distances between the minima, and one in seven Huang–Rhys factors, moved by 10% or more. Searching 26 crossings in all coordinates changed their barriers by about 20% of their mean, and lowered 5 by over 0.1 eV. In a small cell, VASP's HSE06 repeated 172 sums of the two relaxation energies to 0.3% of their mean in the wider gaps, and to 0.5% in the narrower. In one more it ended in another electronic state, and was 55% higher. A barrier that rests on an extended curve is rough. Searching 61 defects again, with three times the random moves, found a lower state at 7 of their 183 stable charges (4%).", "definitions": "Q is the mass-weighted distance along the straight line from the higher charge's minimum (x = 0) to the lower's (x = 1). A charge's relaxation energy is its energy at the other's structure above its own minimum. Its phonon energy is from the cell's curvature along Q about that minimum, and its Huang–Rhys factor counts the phonons in its relaxation. A barrier on the curves is the least classical energy at which the two states meet, with the carrier at its band's edge. Tunnelling or a crossing off the line can make a real activation energy far lower, and a repulsive centre's field adds to it. Marcus's is (released − λ)²/4λ, for the mean relaxation energy λ, where the two are within twofold. A capture is inverted if it releases more than the final charge's relaxation energy. Light's energies are vertical ones, between the level and that band's edge. They're given where they lie in the gap and both charges keep the carrier on the defect, and don't show that it glows. A width is at half height, for a Gaussian. It takes one vibration along the line for all those in the cell, and so is narrower than they would give wherever soft and stiff ones both take part. A cross-section is for direct capture by many phonons alone, into one final structure, and is the coefficient over √(3kT/m), with the density-of-states mass. It leaves out capture through excited or hydrogen-like states, other vibrations, Auger capture and light, so a real one can be far larger. The carrier is taken to be in its band, though many oxides trap holes by themselves. A host's atom between the sites, with an empty site beside it, has sometimes just swung aside by about 1 Å, with its bonds whole. A small v is a vacancy.", "notes_with_values_in_HSE06_unless_they_name_another_method": ["Some of these results are doubtful; see the notes after them."], "band_gap_eV": {"HSE06": 0.76, "DD-r²SCAN": 0.71, "HISS": 1.08, "r²SCAN": 0.42}, "level_above_valence_band_eV": {"HSE06": 0.24, "HISS": 0.3}, "distance_between_the_minima_u½Å": {"HSE06": 1.73, "HISS": 2.19}, "longest_move_of_an_atom_Å": {"HSE06": 0.06, "HISS": 0.1}, "part_of_each_relaxation_energy_from_ions_beyond_the_cell_eV": 0.01, "states": [{"charge": -1, "net_spin_μB": 1, "structure_in_HSE06": "One Ga lies on a 4-fold site of Sb, with 4 Ga at 2.44 to 2.53 Å.", "relaxation_is_a_rough_one_from_an_extended_curve_in": "HSE06 and HISS", "relaxation_energy_eV": {"HSE06": 0.05, "HISS": 0.11}, "phonon_energy_meV": {"HSE06": 11, "HISS": 12}, "Huang_Rhys_factor": {"HSE06": 4.2, "HISS": 8.4}}, {"charge": -2, "net_spin_μB": 0, "structure_in_HSE06": "One Ga lies on a 4-fold site of Sb, with 4 Ga at 2.44 Å.", "relaxation_energy_eV": {"HSE06": 0.08, "HISS": 0.17}, "phonon_energy_meV": {"HSE06": 15, "HISS": 18}, "Huang_Rhys_factor": {"HSE06": 5.2, "HISS": 9.5}}], "electron_capture": {"reaction": "Ga_Sb(-1) + e⁻ → Ga_Sb(-2)", "centre": "repulsive", "energy_released_eV": {"HSE06": 0.53, "HISS": 0.78}, "barrier_on_the_curves_eV": {"HSE06": 0.25, "HISS": 0.28}, "Marcus's_barrier_eV": {"HSE06": 0.83, "HISS": 0.73}, "emitted_light_eV": {"HSE06": 0.45, "HISS": 0.61}, "its_width_at_0_K_eV": {"HSE06": 0.09, "HISS": 0.14}, "doubts_on_the_cross_section": "In HSE06 the capture releases over three times its relaxation energy, where one vibration gives far too little, and other routes usually take over.", "direct_multiphonon_cross_section_at_300_K_cm²": {"HSE06": 3.5e-21, "HISS": 9.3e-22}, "its_range_among_the_hybrids_in_decades": 0.6, "in_HSE06": {"coupling_eV_per_u½Å": 0.0014, "coupling_taken_at": "Ga_Sb(-1)", "Sommerfeld_factor_at_300_K": 0.37, "coefficient_at_300_K_cm³_per_s": 2.2e-13, "cross_section_cm²": {"150 K": 6e-24, "450 K": 5e-20}, "its_activation_energy_near_300_K_eV": 0.2}}, "hole_capture": {"reaction": "Ga_Sb(-2) + h⁺ → Ga_Sb(-1)", "centre": "attractive", "energy_released_eV": {"HSE06": 0.24, "HISS": 0.3}, "barrier_rests_on_an_extended_curve_in": "HSE06 and HISS", "barrier_on_the_curves_eV": {"HSE06": 0.25, "HISS": 0.11}, "Marcus's_barrier_eV": {"HSE06": 0.12, "HISS": 0.04}, "absorbed_light_that_frees_the_carrier_eV": {"HSE06": 0.32, "HISS": 0.47}, "no_cross_section": "No usable electron–phonon coupling was obtained."}, "agreement_between_methods": {"the_level_lies": {"in the gap's lower half": "HSE06 and HISS"}, "the_lower_barrier_on_the_curves_is": {"neither, within 0.05 eV or both too high": "HSE06", "the hole's": "HISS"}, "the_electron's_capture_is": {"inverted": "HSE06 and HISS"}, "the_hole's_capture_is": {"inverted": "HSE06 and HISS"}, "range_of_λ_among_the_hybrids_as_percent_of_its_mean": 74}, "atoms_in_HSE06": {"orbital_that_takes_the_carrier": "By Löwdin's projections at x = 0.5 and one k-point, which can make like atoms differ, it has 8% on Ga5 (mostly p) and 8% on Ga1 (mostly p), and 28% on the half of the atoms that is furthest from the defect.", "bonds_and_near_distances_that_change_most_Å_from_-1_to_-2": ["Ga5–Ga1 2.533 → 2.436", "Sb3–Ga6 2.667 → 2.640", "Sb4–Ga7 2.666 → 2.640", "Sb5–Ga5 2.669 → 2.693", "Ga4–Sb1 2.712 → 2.690", "Ga3–Sb2 2.711 → 2.690"], "columns": "atom | place at x = 0, in Å from the defect's middle | move to x = 1, in Å | moments at x = 0 and 1, in μB | Bader charges likewise", "nearest_atoms": ["Ga1 | 0.00 0.00 0.00 | -0.04 -0.02 -0.04 | 0.11 0.00 | 0.04 0.05", "Ga2 | 1.39 -1.46 1.38 | -0.01 0.03 -0.01 | 0.01 0.00 | 0.30 0.30", "Ga3 | -1.50 1.36 1.38 | 0.06 0.02 0.01 | 0.02 0.00 | 0.29 0.30", "Ga4 | 1.38 1.36 -1.50 | 0.01 0.02 0.06 | 0.02 0.00 | 0.29 0.30", "Ga5 | -1.47 -1.44 -1.48 | 0.04 0.00 0.04 | 0.11 0.00 | 0.32 0.30", "Sb1 | 3.00 3.00 -0.07 | 0.02 0.02 0.00 | 0.04 0.00 | -0.44 -0.46", "Sb2 | -0.07 3.00 3.00 | 0.00 0.02 0.01 | 0.04 0.00 | -0.44 -0.46", "Sb3 | -3.06 -3.05 -0.03 | -0.01 -0.02 -0.03 | 0.04 0.00 | -0.44 -0.46", "Sb4 | -0.03 -3.05 -3.06 | -0.03 -0.02 -0.01 | 0.04 0.00 | -0.44 -0.46", "Sb5 | -3.08 -0.03 -3.08 | 0.01 -0.03 0.01 | 0.02 0.00 | -0.45 -0.45", "Ga6 | -4.61 -4.60 -1.55 | -0.01 -0.01 0.01 | 0.02 0.00 | 0.44 0.44", "Ga7 | -1.55 -4.60 -4.61 | 0.01 -0.01 -0.01 | 0.02 0.00 | 0.44 0.44"]}, "curves_in_HSE06": {"columns": "x | Q in u½Å | the cell's energy in eV above its own minimum, of Ga_Sb(-1) | of Ga_Sb(-2). Brackets mark a point that the curve leaves out, as one charge's electrons are changing their state there or before it, and a dash one that wasn't obtained.", "points": ["-7.42 | -12.82 | 2.579 | –", "-5.45 | -9.41 | 1.395 | (2.487)", "-3.65 | -6.31 | 0.614 | 1.385", "-1.87 | -3.23 | 0.153 | 0.563", "0.00 | 0.00 | 0.000 | 0.074", "0.25 | 0.43 | 0.002 | 0.042", "0.50 | 0.86 | 0.010 | 0.019", "0.75 | 1.29 | 0.022 | 0.005", "1.00 | 1.73 | (0.040) | 0.000", "2.36 | 4.07 | (0.206) | 0.152", "3.66 | 6.33 | – | 0.628", "4.88 | 8.43 | – | 1.431", "6.07 | 10.48 | – | 2.638"]}, "host_crystal": {"primitive_cell_Å": ["3.0663 -3.0663 0.0000", "-3.0662 0.0000 -3.0659", "3.0663 3.0663 0.0000"], "supercell_matrix": [[3, 6, 3], [3, 0, 3], [3, 0, -3]], "nearest_image_Å": 18.4, "means_over_directions_in_HSE06": {"optical_permittivity": 13.98, "static_permittivity": 15.2, "mean_longitudinal_optical_phonon_meV": 29}, "masses_of_one_band_and_valley_in_HSE06": {"electron": {"density_of_states": 0.035, "harmonic_mean": 0.035}, "hole": {"density_of_states": 0.45, "harmonic_mean": 0.082}}}, "notes_on_the_results": {"notes_with_values_in_HSE06_unless_they_name_another_method": ["In HSE06 the carrier's orbital reaches across much of the cell, so its values may depend on the cell's size.", "In DD-r²SCAN and r²SCAN a carrier spread over the cell on relaxing, so there are no values.", "In this host bonds that should be equal can come out slightly unequal. "]}, "run_times": ["HSE06 relaxation and search for lower electronic states in our DFT code, 3 runs (216 atoms): 28 to 40 s each on one H100.", "HSE06 in our DFT code: both charges' relaxations, the points of both curves, and the searches for lower electronic states (216 atoms): 265 s on one H100.", "HSE06 relaxation of the perfect supercell, and band edges in the primitive cell, in our DFT code (216 atoms): 15 s on one H100.", "HSE06 electron–phonon couplings with the band edges in our DFT code (216 atoms): 176 s on one H100.", "DD-r²SCAN in our DFT code: both charges' relaxations, the points of both curves, and the searches for lower electronic states (216 atoms): 386 s on one H100.", "DD-r²SCAN relaxation of the perfect supercell, and band edges in the primitive cell, in our DFT code (216 atoms): 17 s on one H100.", "HISS in our DFT code: both charges' relaxations, the points of both curves, and the searches for lower electronic states (216 atoms): 356 s on one H100.", "HISS relaxation of the perfect supercell, and band edges in the primitive cell, in our DFT code (216 atoms): 46 s on one H100.", "r²SCAN in our DFT code: both charges' relaxations, the points of both curves, and the searches for lower electronic states (216 atoms): 2,328 s on 32 vCPUs (AMD EPYC 9755).", "r²SCAN relaxation of the perfect supercell, and band edges in the primitive cell, in our DFT code (216 atoms): 69 s on 32 vCPUs (AMD EPYC 9755)."]}